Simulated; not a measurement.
{"formula": "KAgZnBr4", "space_group": "P2_1/m", "property": "Bader charges", "method": {"name": "r²SCAN+rVV10, with Bader's analysis of the density", "program": "our DFT code", "known_error": "In our tests on over 100 crystals, our DFT code's and VASP's mean charges of an element differed by 0.01 e in the median, and by about 0.3 e at most, in perchlorates, where our DFT code's match a calculation with all the electrons."}, "notes": ["Sites are numbered by element in the order of the structure's list, and are given only where an element's atoms differ by 0.05 e or more.", "A Bader charge is not an oxidation state: in a salt it's usually smaller, and in an alloy it also counts how the atoms share the space.", "Our own script averages the atoms' charges, and gives any maximum of the density on a bond between two like atoms of a non-metal or metalloid to those atoms.", "The remaining notes are on the crystal's structure and ground state.", "r²SCAN+rVV10 puts Cu's and Ag's filled d levels too high, so such a compound's gap is typically 1 to 2 eV too narrow, and can close."], "values": {"mean_charges_e": {"K": 0.86, "Ag": 0.53, "Zn": 1.01, "Br": -0.6}, "charges_of_unlike_sites_e": {"Br1": -0.56, "Br2": -0.67, "Br3": -0.59}, "mean_basin_volumes_Å3": {"K": 22.2, "Ag": 21.3, "Zn": 12.9, "Br": 36.3}}, "structure": {"cell": {"a": 6.565, "b": 7.326, "c": 8.711, "beta": 105.62}, "sites": [["K", "2e", 0.2269, 0.25, 0.0569], ["Ag", "2e", 0.1988, 0.25, 0.5426], ["Zn", "2e", 0.7785, 0.25, 0.6789], ["Br", "2e", 0.5329, 0.25, 0.4226], ["Br", "2e", 0.62, 0.25, 0.8947], ["Br", "4f", 0.0305, -0.0014, 0.7222]], "relaxed_in": "r²SCAN+rVV10", "starting_structure": "a calculated one from the Alexandria database"}, "ground_state": {"method": "r²SCAN+rVV10", "program": "our DFT code", "energy_above_hull_meV_per_atom": 28, "magnetic_order": "none"}, "run_times": {"this_property": ["Our DFT code, r²SCAN+rVV10 single point with Bader charges (14 atoms, 96 k-points): 14 s on 16 vCPUs (Intel Xeon)."]}}